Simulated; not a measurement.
{"formula": "ZnSbAsO6", "space_group": "P-31c", "property": "effective masses", "method": {"name": "r²SCAN without spin–orbit coupling or phonons, as the bare bands' conductivity masses, averaged over each edge's carriers at 300 K", "program": "The DFT code and BoltzTraP2 26.3.1", "known_error": "We have no test on bands as narrow as its holes', whose masses depend strongly on the functional, and whose real carriers often hop as small polarons, while in our tests the electrons' masses of 12 semiconductors were 8% off HSE06's."}, "notes": ["A carrier's mass is the harmonic mean over directions.", "The distance to the next band is the least at one k-point, among the states within 0.1 eV of the edge.", "Coordinates of k are in the reciprocal axes of the conventional cell.", "The remaining notes are on the crystal's structure and ground state.", "The gap in r²SCAN is typically 20 to 30% too narrow, by our tests."], "values": {"electron_mass_mₑ": 0.27, "electron_masses_by_direction_mₑ": {"in the ab plane": 0.26, "along c": 0.31}, "electron_density_of_states_mass_mₑ": 0.27, "effective_density_of_conduction_states_at_300_K_per_cm3": 3.5e+18, "conduction_bottom_at": "Γ", "distance_to_the_next_conduction_band_eV": 1.93, "hole_mass_mₑ": 4.6, "hole_masses_by_direction_mₑ": {"in the ab plane": 14, "along c": 2.0}, "hole_density_of_states_mass_mₑ": 13, "effective_density_of_valence_states_at_300_K_per_cm3": 1.2e+21, "valence_top_at": "near k = (0.67, −0.33, 0.34)", "distance_to_the_next_valence_band_eV": 0.0}, "structure": {"cell": {"a": 4.994, "c": 8.97}, "sites": [["Zn", "2b", 0, 0, 0], ["Sb", "2c", "1/3", "2/3", 0.25], ["As", "2d", "2/3", "1/3", 0.25], ["O", "12i", 0.0215, 0.3685, 0.6347]], "relaxed_in": "r²SCAN", "starting_structure": "a calculated one from the Alexandria database"}, "ground_state": {"method": "r²SCAN", "program": "dft", "energy_above_hull_meV_per_atom": 53, "magnetic_order": "none"}, "run_times": {"this_property": ["r²SCAN single point with band energies, 2 runs (18 atoms, 75 k-points): 12 s (bands at 27 k-points) and 15 s (bands at 44 k-points) on 4 vCPUs (AMD EPYC).", "r²SCAN single point with band energies, 4 runs (18 atoms, 75 k-points): from 12 s (bands at 262 k-points) to 19 s (bands at 320 k-points) on 16 vCPUs (AMD EPYC), summing to 60 s.", "BoltzTraP2, band interpolation and Boltzmann transport (18 atoms, 8 bands, 566 irreducible k-points): 37 s on 4 vCPUs (AMD EPYC).", "Together these used 20 vCPU-minutes."]}}